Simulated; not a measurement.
{"formula": "SrCa8Ag6", "space_group": "R-3", "property": "plasma frequency and Fermi velocity", "method": {"name": "r²SCAN", "program": "The DFT code and BoltzTraP2 26.3.1", "known_error": "In our tests on 28 metals, its plasma frequencies missed the measured ones by 13% in the median and were mostly too high, most of all in the magnets Fe and FeSn, at 1.7 and 2.6 times the measured."}, "notes": ["BoltzTraP2 interpolated the bands from 1676 irreducible k-points. The sums over the Fermi surface are at 300 K, without spin–orbit coupling. The plasma frequency is Drude's, unscreened. All electrons are taken to have one mean free path λ, which isn't calculated. Correlations that make electrons heavier are left out."], "values": {"plasma_frequency_eV": 3.1, "rms_fermi_velocity_1e5_m_per_s": 3.54, "resistivity_times_mean_free_path_1e-16_ohm_m2": 20.1, "lowest_plasma_frequency_eV": 2.99, "highest_plasma_frequency_eV": 3.31, "resistivity_times_mean_free_path_along_best_axis_1e-16_ohm_m2": 17.6, "resistivity_times_mean_free_path_along_worst_axis_1e-16_ohm_m2": 21.7}, "structure": {"cell": {"a": 9.117, "c": 19.024}, "sites": [["Sr", "3a", 0, 0, 0], ["Ca", "6c", 0, 0, 0.3366], ["Ca", "18f", 0.0058, 0.3441, 0.8874], ["Ag", "18f", 0.0002, 0.3383, 0.0534]], "relaxed_in": "r²SCAN", "starting_structure": "a calculated one from the Alexandria database"}, "ground_state": {"method": "r²SCAN", "program": "dft", "energy_above_hull_meV_per_atom": 83, "magnetic_order": "none"}, "notes_on_the_results": {"notes": ["The plasma frequency is 2.99 eV in the ab plane and 3.31 along c, with a root mean square of 3.10. On their own k-mesh, these sums have 0.89 states per eV and atom at the Fermi level.", "The resistivity times λ is 21.7 × 10⁻¹⁶ Ω m² in the ab plane and 17.6 along c, with a harmonic mean of 20.1."]}, "run_times": {"this_property": ["r²SCAN single point with band energies, 10 runs (15 atoms, 98 k-points): from 10 s (bands at 30 k-points) to 1.9 min (bands at 838 k-points) on 16 vCPUs (Intel Xeon), summing to 11 min.", "BoltzTraP2, band interpolation and Boltzmann transport, 5 runs (15 atoms, 9 bands): from 3 s (30 irreducible k-points) to 19 s (1,676 irreducible k-points) on 4 vCPUs (AMD EPYC), summing to 34 s.", "Together these used 3.0 vCPU-hours."]}}